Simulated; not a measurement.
{"formula": "Cu2ZnSnTe2Se2", "space_group": "C2", "property": "Raman spectrum", "method": {"name": "harmonic modes at Γ, from force constants by displacements in r²SCAN+rVV10, and Born charges and Raman tensors by perturbation theory in r²SCAN, with Placzek's formula for a powder's areas at 532 nm and 300 K, off resonance", "program": "The DFT code, with our own scripts for the modes, their symmetries and their areas", "known_error": "In our tests on 40 insulators, half of 110 measured Raman lines were met within 1.4%, and nine in ten within 7%."}, "notes": ["Those differ slightly, which adds to the error of any difference between the runs, and can by itself fail a check.", "Strongest means of largest area. Widths aren't calculated, and a narrow line may stand taller.", "Only a few kinds of bond are examined in naming a mode's motion, so it may also stretch others.", "Copper's filled 3d levels lie too high in r²SCAN, which often makes the gap far too narrow, so the electrons' response may be several times too large.", "Stability away from Γ wasn't calculated.", "The remaining notes are on the crystal's structure and ground state.", "r²SCAN+rVV10 puts Cu's and Ag's filled d levels too high, so such a compound's gap is typically 0.6 to 1.1 eV too narrow, and can close."], "caution": "Some of these results are doubtful; see the notes after them.", "values": {"lines_allowed_by_symmetry": 21, "strongest_line_cm-1": null, "strongest_line_percent_of_area": null, "strongest_line_efficiency_1e-9_per_cm_per_sr": null, "total_efficiency_1e-9_per_cm_per_sr": null, "lines": [{"frequency_cm-1": 53, "symmetry": "A", "area_percent_of_strongest": null, "kinetic_energy_and_motion": "Te 30%, Cu 28%, Se 16%"}, {"frequency_cm-1": 54, "symmetry": "B", "area_percent_of_strongest": null, "kinetic_energy_and_motion": "Te 31%, Cu 27%, Sn 16%"}, {"frequency_cm-1": 67, "symmetry": "A", "area_percent_of_strongest": null, "kinetic_energy_and_motion": "Cu 67%, Se 17%, Te 16%"}, {"frequency_cm-1": 75, "symmetry": "B", "area_percent_of_strongest": null, "kinetic_energy_and_motion": "Sn 31%, Zn 30%, Te 20%"}, {"frequency_cm-1": 78, "symmetry": "B", "area_percent_of_strongest": null, "kinetic_energy_and_motion": "Cu 24%, Te 24%, Se 21%"}, {"frequency_cm-1": 79, "symmetry": "A", "area_percent_of_strongest": null, "kinetic_energy_and_motion": "Te 34%, Cu 23%"}, {"frequency_cm-1": 142, "symmetry": "B", "area_percent_of_strongest": null, "kinetic_energy_and_motion": "Cu 81%"}, {"frequency_cm-1": 148, "symmetry": "A", "area_percent_of_strongest": null, "kinetic_energy_and_motion": "Te 56%, Se 24%"}, {"frequency_cm-1": 149, "symmetry": "A", "area_percent_of_strongest": null, "kinetic_energy_and_motion": "Cu 64%, Zn 15%"}, {"frequency_cm-1": 153, "symmetry": "B", "area_percent_of_strongest": null, "kinetic_energy_and_motion": "Cu 60%, Zn 28%; stretches Cu–Se"}, {"frequency_cm-1": 154, "symmetry": "B", "area_percent_of_strongest": null, "kinetic_energy_and_motion": "Te 56%, Se 33%"}, {"frequency_cm-1": 160, "symmetry": "A", "area_percent_of_strongest": null, "kinetic_energy_and_motion": "Te 60%, Se 24%"}, {"frequency_cm-1": 170, "symmetry": "A", "area_percent_of_strongest": null, "kinetic_energy_and_motion": "Cu 51%, Te 47%"}, {"frequency_cm-1": 177, "symmetry": "B", "area_percent_of_strongest": null, "kinetic_energy_and_motion": "Zn 34%, Te 31%, Cu 16%"}, {"frequency_cm-1": 183, "symmetry": "B", "area_percent_of_strongest": null, "kinetic_energy_and_motion": "Se 44%, Cu 40%; stretches Cu–Se"}, {"frequency_cm-1": 187, "symmetry": "A", "area_percent_of_strongest": null, "kinetic_energy_and_motion": "Se 61%, Zn 24%; stretches Zn–Se"}, {"frequency_cm-1": 190, "symmetry": "B", "area_percent_of_strongest": null, "kinetic_energy_and_motion": "Sn 48%, Te 40%"}, {"frequency_cm-1": 199, "symmetry": "A", "area_percent_of_strongest": null, "kinetic_energy_and_motion": "Se 61%, Cu 36%; stretches Cu–Se"}, {"frequency_cm-1": 201, "symmetry": "A", "area_percent_of_strongest": null, "kinetic_energy_and_motion": "Se 54%, Sn 37%"}, {"frequency_cm-1": 212, "symmetry": "B", "area_percent_of_strongest": null, "kinetic_energy_and_motion": "Se 47%, Zn 46%; stretches Zn–Se"}, {"frequency_cm-1": 217, "symmetry": "B", "area_percent_of_strongest": null, "kinetic_energy_and_motion": "Se 53%, Sn 42%"}], "optical_modes_by_where_symmetry_allows_them": {"Raman and infrared": "10A + 11B"}, "mean_electronic_permittivity": null}, "structure": {"cell": {"a": 13.128, "b": 5.882, "c": 5.869, "beta": 116.36}, "sites": [["Cu", "4c", 0.25, 0, 0.2766], ["Zn", "2a", 0, 0.5186, 0], ["Sn", "2b", 0, 0.9775, 0.5], ["Te", "4c", 0.1383, 0.2591, 0.8968], ["Se", "4c", 0.1333, 0.7389, 0.3715]], "relaxed_in": "r²SCAN+rVV10", "starting_structure": "a calculated one from the Open Quantum Materials Database"}, "ground_state": {"method": "r²SCAN+rVV10", "program": "dft", "energy_above_hull_meV_per_atom": 36, "magnetic_order": "none"}, "notes_on_the_results": {"notes": ["In r²SCAN+rVV10 the crystal has almost no gap, so any laser would be in resonance.", "In r²SCAN+rVV10 the gap is only 0.07 eV, under our limit of 0.1 eV, below which the response to a field may not be converged.", "In r²SCAN+rVV10 the least direct gap is only 0.07 eV, under our limit of 0.7 eV, below which a response of third order depends strongly on the gap, and may not be converged. So the lines' areas, the permittivity and any longitudinal frequency are unsettled, and nothing that rests on them counts as a value.", "By the unsettled areas, the line of largest area, at 53 cm⁻¹ and of symmetry A, has an efficiency of 945624 × 10⁻⁹ per cm and steradian, and 27% of the area of all the transverse lines. Together, they have 3474369 × 10⁻⁹ per cm and steradian.", "The line at 148 cm⁻¹ is 78% as strong as the strongest, so the calculation's error could make them change places.", "In the vibration at 53 cm⁻¹, with the largest move of an atom taken as 0.1 Å, the first-order changes of length include −0.01 to +0.02 Å for Cu–Se (2.40 Å long).", "With a least direct gap of only 0.07 eV in r²SCAN+rVV10, the Raman strengths are rough, and in our test a gap of 1.2 eV gave ZnO the wrong strongest line. They grow fast as a gap narrows, so any error in the gap shows in them, and a laser of 2.33 eV that is near the real gap, or above it, gives other strengths, by resonance.", "Polar modes are given at their transverse frequencies, with only the Raman area that is scattered within about 15 cm⁻¹ of those. Their longitudinal and oblique waves scatter at other frequencies, up to 223 cm⁻¹, and are left out of the lines, the total and the shares.", "Spin–orbit coupling, which this spectrum leaves out, closes the crystal's calculated gap, and if it closes the real one these values don't hold."]}, "run_times": {"this_property": ["r²SCAN+rVV10 finite-difference Γ-point phonons with their ground state (8 atoms, 432 k-points): 16 min on 16 vCPUs (AMD EPYC).", "r²SCAN+rVV10 finite-difference Γ-point phonons with their ground state (8 atoms, 200 k-points): 3.6 min on 16 vCPUs (AMD EPYC).", "r²SCAN DFPT permittivity and Born charges with their ground state (8 atoms, 200 k-points, 9×9×9 k-mesh for the density and further k-points of its own for the field's response): 2.7 min on 16 vCPUs (AMD EPYC).", "r²SCAN DFPT Raman tensors and χ⁽²⁾ with their ground state (8 atoms, 4×4×4 k-mesh, 10×10×10 k-mesh for the density and further k-points of its own for the field's response): 36 min on 16 vCPUs (AMD EPYC).", "Together these used 16 vCPU-hours."]}}